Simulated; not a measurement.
{"formula": "W3Se2S4", "space_group": "P3m1", "property": "Raman spectrum", "method": {"name": "harmonic modes at Γ, from force constants by displacements in r²SCAN+rVV10, and Born charges and Raman tensors by perturbation theory in r²SCAN, with Placzek's formula for a powder's areas at 532 nm and 300 K, off resonance", "program": "The DFT code, with our own scripts for the modes, their symmetries and their areas", "known_error": "In our tests on 40 insulators, half of 110 measured Raman lines were met within 1.4%, and nine in ten within 7%; the line of largest area was the one that is measured strongest in 8 of 10 crystals (whose spectra we took from memory), and no efficiency was set against a measured one."}, "notes": ["Strongest means of largest area. Widths aren't calculated, and a narrow line may stand taller.", "Only a few kinds of bond are examined in naming a mode's motion, so it may also stretch others.", "Polar modes are given at their transverse frequencies, with only the Raman area that is scattered within about 15 cm⁻¹ of those. Their longitudinal and oblique waves scatter at other frequencies, and are left out of the lines, the total and the shares.", "The values leave out spin–orbit coupling.", "The remaining notes are on the crystal's structure and ground state.", "With spin–orbit coupling a gap in r²SCAN+rVV10 is usually too narrow, so it needn't be nearer the real one than the gap without."], "caution": "Some of these results are doubtful; see the notes after them.", "structure": {"cell": {"a": 3.21, "c": 19.662}, "sites": [["W", "1a", 0, 0, 0], ["W", "1a", 0, 0, 0.3569], ["W", "1b", "1/3", "2/3", 0.6729], ["Se", "1b", "1/3", "2/3", 0.0864], ["Se", "1b", "1/3", "2/3", 0.9136], ["S", "1a", 0, 0, 0.5941], ["S", "1a", 0, 0, 0.7517], ["S", "1b", "1/3", "2/3", 0.2781], ["S", "1b", "1/3", "2/3", 0.4357]], "relaxed_in": "r²SCAN+rVV10", "starting_structure": "a calculated one from the Alexandria database"}, "values": {"lines_allowed_by_symmetry": 16, "strongest_line_cm-1": 350, "strongest_line_percent_of_area": 44, "strongest_line_efficiency_1e-9_per_cm_per_sr": 1600, "total_efficiency_1e-9_per_cm_per_sr": 3700, "lines": [{"frequency_cm-1": 4, "symmetry": "E", "area_percent_of_strongest": null, "kinetic_energy_and_motion": "W 65%, Se 21%"}, {"frequency_cm-1": 21, "symmetry": "E", "area_percent_of_strongest": null, "kinetic_energy_and_motion": "W 72%, S 22%"}, {"frequency_cm-1": 31, "symmetry": "A1", "area_percent_of_strongest": null, "kinetic_energy_and_motion": "W 64%, Se 25%"}, {"frequency_cm-1": 37, "symmetry": "A1", "area_percent_of_strongest": null, "kinetic_energy_and_motion": "W 74%, S 24%"}, {"frequency_cm-1": 177, "symmetry": "E", "area_percent_of_strongest": "<1", "kinetic_energy_and_motion": "Se 100%; stretches W–Se"}, {"frequency_cm-1": 253, "symmetry": "E", "area_percent_of_strongest": 11, "kinetic_energy_and_motion": "Se 54%, W 46%; stretches W–Se"}, {"frequency_cm-1": 255, "symmetry": "A1", "area_percent_of_strongest": 74, "kinetic_energy_and_motion": "Se 100%; stretches W–Se"}, {"frequency_cm-1": 292, "symmetry": "E", "area_percent_of_strongest": "<1", "kinetic_energy_and_motion": "S 100%; stretches W–S"}, {"frequency_cm-1": 293, "symmetry": "E", "area_percent_of_strongest": "<1", "kinetic_energy_and_motion": "S 100%; stretches W–S"}, {"frequency_cm-1": 317, "symmetry": "A1", "area_percent_of_strongest": "<1", "kinetic_energy_and_motion": "Se 54%, W 46%; stretches W–Se"}, {"frequency_cm-1": 350, "symmetry": "E", "area_percent_of_strongest": "<1", "kinetic_energy_and_motion": "S 74%, W 26%; stretches W–S"}, {"frequency_cm-1": 350, "symmetry": "E", "area_percent_of_strongest": 100, "kinetic_energy_and_motion": "S 74%, W 26%; stretches W–S"}, {"frequency_cm-1": 420, "symmetry": "A1", "area_percent_of_strongest": "<1", "kinetic_energy_and_motion": "S 100%; stretches W–S"}, {"frequency_cm-1": 423, "symmetry": "A1", "area_percent_of_strongest": 40, "kinetic_energy_and_motion": "S 100%; stretches W–S"}, {"frequency_cm-1": 432, "symmetry": "A1", "area_percent_of_strongest": "<1", "kinetic_energy_and_motion": "S 75%, W 25%; stretches W–S"}, {"frequency_cm-1": 435, "symmetry": "A1", "area_percent_of_strongest": "<1", "kinetic_energy_and_motion": "S 75%, W 25%; stretches W–S"}], "optical_modes_by_where_symmetry_allows_them": {"Raman and infrared": "8A1 + 8E"}, "mean_electronic_permittivity": 10.6}, "ground_state": {"method": "r²SCAN+rVV10", "program": "dft", "energy_above_hull_meV_per_atom": 20, "magnetic_order": "none"}, "notes_on_the_results": {"notes": ["Its lines under 50 cm⁻¹ aren't counted among the strongest, in the shares or in the efficiencies. They lie close to the laser's own line, and their areas go nearly as the inverse square of an unsure frequency. As calculated, and in percent of the strongest line above 50 cm⁻¹, those areas are 71 at 4, 9 at 21, 4 at 31 and under 1 at 37 cm⁻¹.", "The line at 255 cm⁻¹ is 74% as strong as the strongest, so the calculation's error could make them change places.", "For the three strongest lines above 50 cm⁻¹, the sites with at least 15% of the kinetic energy are: S4 (19%), S3 (19%), S1 (18%) and S2 (18%) in the E line at 350 cm⁻¹; Se2 (50%) and Se1 (50%) in the A1 line at 255 cm⁻¹; S2 (31%), S3 (28%), S1 (20%) and S4 (20%) in the A1 line at 423 cm⁻¹. An element's sites are numbered in the structure's order.", "With a least direct gap of only 1.07 eV in r²SCAN+rVV10, the Raman strengths are rough, and in our test a gap of 1.2 eV gave ZnO the wrong strongest line. They grow fast as a gap narrows, so any error in the gap shows in them, and a laser of 2.33 eV that is near the real gap, or above it, gives other strengths, by resonance.", "The lowest frequency is too near zero to tell whether the crystal would distort, since for such a vibration a real one under 20 cm⁻¹ can't be told from an imaginary one.", "Its harmonic spectrum, by frozen waves, has a mode of 9i cm⁻¹ at A, so the crystal may distort at 0 K, and all of this is for the undistorted structure.", "The remaining notes are on the crystal's structure and ground state.", "At its size, the gap in r²SCAN+rVV10 is typically 20 to 40% too narrow, by our tests, and can be under half the real one."]}, "run_times": {"this_property": ["r²SCAN+rVV10 finite-difference Γ-point phonons with their ground state (9 atoms, 200 k-points): 80 s on 16 vCPUs (AMD EPYC).", "r²SCAN DFPT permittivity and Born charges with their ground state (9 atoms, 200 k-points, further k-points of its own for the field's response): 30 s on 16 vCPUs (AMD EPYC).", "r²SCAN DFPT Raman tensors and χ⁽²⁾ with their ground state (9 atoms, 98 k-points, 675-point k-mesh for the density and further k-points of its own for the field's response): 3.0 min on 16 vCPUs (Intel Xeon).", "Together these used 77 vCPU-minutes."]}}